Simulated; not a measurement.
{"formula": "BaGa2Sb2", "space_group": "Pnma", "property": "surface energy and band edges", "of": {"face": "(0 1 1)", "termination": "Sb, with Ga at 0.09 Å beneath it as cut"}, "method": {"name": "r²SCAN+rVV10 on a slab", "program": "dft", "known_error": "In our r²SCAN tests on ten faces, ionisation energies were 0.8 eV too low on average and up to 1.7 (MgO and ZnO), and seven faces' affinities 0.4 eV off on average and up to 1.2; the surface energy is untested."}, "notes": ["The slab is bare and stoichiometric. A learned potential (PET-OMat) chose its cut and starting positions, from which r²SCAN+rVV10 relaxed it, with its middle held. A reconstruction may have been missed.", "The values leave out spin–orbit coupling."], "caution": "Some of these results are doubtful; see the notes after them.", "structure": {"cell": {"a": 25.543, "b": 4.437, "c": 10.262}, "sites": [["Ba", "4c", 0.0382, 0.25, 0.2198], ["Ba", "4c", 0.2926, 0.25, 0.9492], ["Ga", "4c", 0.0349, 0.25, 0.6036], ["Ga", "4c", 0.0791, 0.25, 0.8214], ["Ga", "4c", 0.2848, 0.25, 0.2972], ["Ga", "4c", 0.3181, 0.25, 0.5314], ["Sb", "4c", 0.171, 0.25, 0.6995], ["Sb", "4c", 0.1857, 0.25, 0.1854], ["Sb", "4c", 0.4212, 0.25, 0.4725], ["Sb", "4c", 0.4302, 0.25, 0.9797]], "relaxed_in": "r²SCAN+rVV10", "starting_structure": "a measured one from the Crystallography Open Database", "slab": {"atoms": 200, "thickness_A": 20.4, "surface_cell": {"a": 11.18, "b": 25.54, "gamma": 90.0}}}, "values": {"surface_energy_J_per_m2": 0.6, "ionisation_energy_eV": 3.77, "electron_affinity_eV": 3.53, "gap_at_face_eV": 0.24, "tensile_surface_stress_averaged_over_directions_N_per_m": 1.1, "outer_atoms_move_out_from_slab_middle_A": {"Sb": 0.32}}, "ground_state": {"method": "r²SCAN+rVV10", "program": "dft", "energy_above_hull_meV_per_atom": 0, "magnetic_order": "none"}, "notes_on_the_results": {"notes": ["Relaxing forms new Ga–Ga bonds of 2.53 Å in place of severed ones.", "It moves Ga atoms by up to 2.3 Å, so the values are of a face that has rearranged, and may no longer end as it was cut.", "HSE06 wasn't run on this slab, and so gives no band edges, but it gives the crystal a gap of 0.43 eV.", "The cut breaks 7.0 Ga–Sb (2.66 to 2.73 Å), 5.6 Ba–Sb (3.52 to 3.56 Å) and 1.4 Ga–Ga (2.50 Å) bonds per nm², besides 5.6 Ba–Ga (3.36 to 3.75 Å) contacts, for the two new faces together.", "The remaining notes are on the crystal's structure and ground state.", "Learned potentials relaxed some other structures of this formula and put them higher, and DFT didn't calculate them, so one may still be lower.", "The ground state's band edges weren't searched for again with spin–orbit coupling, so its gap with that may be too wide.", "In r²SCAN+rVV10, a gap as narrow as this crystal's is often half the real one, or less."]}, "run_times": {"this_property": ["The learned potential PET-OMat, first guess at the structure, which DFT may not use (40 atoms): 13 s on 4 vCPUs (AMD EPYC).", "The learned potential PET-OMat, screening and relaxations of candidate slabs, 4 runs: from 2.6 min (at most 128 atoms, 1 face) to 9.2 min (at most 128 atoms, 13 faces) on 16 vCPUs (AMD EPYC), summing to 20 min.", "r²SCAN+rVV10 single point, 15 runs: from 17 s (40 atoms, 8 k-points, cell with vacuum) to 7.2 min (120 atoms, 26 k-points, cell with vacuum) on 16 vCPUs, summing to 33 min.", "r²SCAN+rVV10 relaxation in a fixed cell, 9 runs (cell with vacuum): from 38 s (40 atoms, 15 k-points, 6 steps) to 8.2 min (120 atoms, 18 k-points, 7 steps) on 16 vCPUs, summing to 31 min.", "r²SCAN+rVV10 single point with band energies, 6 runs: from 17 s (40 atoms, 18 k-points, bands at 1 k-point) to 15 min (200 atoms, 6 k-points, bands at 9 k-points, cell with vacuum) on 16 vCPUs (AMD EPYC), summing to 35 min.", "HSE06 single point with band energies (40 atoms, 6 k-points, bands at 3 k-points): 54 s on 32 vCPUs (AMD EPYC).", "HSE06 single point with band energies, 4 runs (40 atoms, 6 k-points): from 1.9 min to 2.2 min (both of those: bands at 8 k-points) on 32 vCPUs (AMD EPYC), summing to 8.2 min.", "HSE06 single point, 3 runs (cell with vacuum): from 3.0 min (40 atoms, 8 k-points) to 13 min (80 atoms, 5 k-points) on 16 vCPUs (AMD EPYC), summing to 19 min.", "Together these used 41 vCPU-hours.", "These runs were for 4 cuts of its faces together."]}}